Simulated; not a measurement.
{"formula": "ScIr3Ge7", "space_group": "R-3c", "property": "optical response and colour of a metal", "method": {"name": "r²SCAN", "program": "dft", "known_error": "In our tests on 21 metals, its reflectance near 633 nm missed the measured one by 4 percentage points in the median, but by 19 to 28 in copper, TiN and AuAl₂, and in an earlier test by 38 in VN."}, "notes": ["The spectrum is that of independent particles, without local fields or spin–orbit coupling. The free electrons' damping isn't calculated, but taken as 0.1 eV. The transitions between bands are smeared by 0.1 eV, and their lifetimes, which would smooth peaks and dips, are left out.", "A reflectance is a flat surface's at normal incidence, and the colour is that of its mirror reflection in daylight. They and ε are means over polarisations. The film is free-standing and has that mean ε, and the sunlight is AM1.5G. The sphere is far smaller than the wavelength, and a value for a range is a mean over photon energy."], "caution": "Some of these results are doubtful; see the notes after them.", "values": {"unscreened_plasma_energy_of_free_electrons_eV": null, "polarisation_of_plasmon_and_onset": "none, as they are those of the mean ε", "lowest_plasmon_eV": null, "interband_onset_eV": null, "reflectance_percent": {"450 nm": 50, "550 nm": 50, "633 nm": 52, "650 nm": 52}, "permittivity_at_633_nm": {"ε1": 16, "ε2": 25}, "interband_ε2": {"0.5 eV": 8.4, "0.75 eV": 19, "1 eV": 18, "1.25 eV": 20, "1.5 eV": 25, "2 eV": 25, "3 eV": 22, "5 eV": 15}, "colour_CIELAB": {"L*": 77, "a*": 2, "b*": 1, "C*": 2}, "sunlight_absorbed_by_an_opaque_piece_percent": 48, "daylight_through_a_10_nm_film_percent": 18, "width_of_hyperbolic_range_eV": 0.0, "absorption_of_a_small_sphere_in_water_um2_per_um3": {"400 to 700 nm": 7.9, "700 to 1350 nm": 2.4}, "mean_interband_ε2_from_800_to_2500_nm": 19}, "structure": {"cell": {"a": 7.806, "c": 20.607}, "sites": [["Sc", "6b", 0, 0, 0], ["Ir", "18e", 0.3214, 0, 0.25], ["Ge", "6a", 0, 0, 0.25], ["Ge", "36f", 0.0134, 0.2077, 0.1361]], "relaxed_in": "r²SCAN", "starting_structure": "a guess, made by putting other elements into another crystal's structure, and relaxing or resizing it with learned potentials"}, "ground_state": {"method": "r²SCAN", "program": "dft", "energy_above_hull_meV_per_atom": 50, "magnetic_order": "none"}, "notes_on_the_results": {"notes": ["In this method it is a semimetal, whose few free carriers depend on how the Fermi level is smeared. Their plasma energy comes out about 1.2 eV (1.3 across c and 1.0 along c), which is too rough to count as a value, and the plasmon gets none either.", "Up to 8 eV, the mean ε₂ of the transitions between bands has a local peak of 25 at 1.8 eV. It is already over 1 at 0.3 eV, the lowest energy that is looked at, so no onset is given.", "The absorption of a small sphere of it in water has no strong, clear peak between 0.5 and 5 eV, but rises to 34 μm² per μm³ by 5 eV. The sphere's plasmon needs ε₁ near −3.5 and a small ε₂.", "From 4.36 eV to 4.91 eV, ε₁ is negative for one polarisation and positive for another. But to count as hyperbolic it has to be larger in size than ε₂ in both, and no such range is 0.05 eV wide. Within that stretch it comes nearest at 4.72 eV, where ε is −0.89 + 15i across c and 0.87 + 15i along c."]}, "run_times": {"this_property": ["r²SCAN single point with independent-particle optics (22 atoms, 6×6×6 k-mesh, 309 bands, k·p interpolation between the k-points): 96 s on 16 vCPUs (Intel Xeon)."]}}